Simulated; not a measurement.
{"formula": "BaYCuS3", "space_group": "P2_1/m", "property": "electric field gradients and quadrupole couplings", "method": {"name": "r²SCAN", "program": "dft", "known_error": "In our tests on 74 crystals, 83 quadrupole couplings of various elements lay typically 10% from the measured ones, and within 25% four times in five, though small ones can be far off."}, "notes": ["The gradients are for atoms at rest. Vzz is the tensor's principal value of largest size. A coupling is the size of eQVzz/h, for the isotope's tabulated quadrupole moment Q (Stone, IAEA, INDC(NDS)-0833, 2021). A site's number counts its element's sites in the structure's order.", "The remaining notes are on the crystal's structure and ground state.", "r²SCAN puts Cu's and Ag's filled d levels too high, so such a compound's gap is typically 0.6 to 1.1 eV too narrow, and can close."], "structure": {"cell": {"a": 8.549, "b": 3.998, "c": 8.855, "beta": 105.57}, "sites": [["Ba", "2e", 0.1936, 0.25, 0.2427], ["Y", "2e", 0.6731, 0.25, 0.1632], ["Cu", "2e", 0.083, 0.25, 0.5925], ["S", "2e", 0.1141, 0.25, 0.8621], ["S", "2e", 0.5502, 0.25, 0.8381], ["S", "2e", 0.7966, 0.25, 0.4774]], "relaxed_in": "r²SCAN", "starting_structure": "a calculated one from the Open Quantum Materials Database"}, "values": {"sites": {"Ba": {"Vzz_1e21_V_per_m2": -4.73, "asymmetry": 0.18, "isotope": "137Ba", "quadrupole_coupling_size_MHz": 27.0, "highest_NQR_line_MHz": 13.6}, "Y": {"Vzz_1e21_V_per_m2": 1.89, "asymmetry": 0.76}, "Cu": {"Vzz_1e21_V_per_m2": 0.87, "asymmetry": 0.08, "Vzz_axis": "towards a neighbouring S", "isotope": "63Cu", "quadrupole_coupling_size_MHz": 4.63, "highest_NQR_line_MHz": 2.32}, "S1": {"Vzz_1e21_V_per_m2": 3.5, "asymmetry": 0.08, "isotope": "33S", "quadrupole_coupling_size_MHz": 5.87, "highest_NQR_line_MHz": 2.94}, "S2": {"Vzz_1e21_V_per_m2": -0.83, "asymmetry": 0.29, "isotope": "33S", "quadrupole_coupling_size_MHz": 1.4, "highest_NQR_line_MHz": 0.709}, "S3": {"Vzz_1e21_V_per_m2": -4.68, "asymmetry": 0.0, "isotope": "33S", "quadrupole_coupling_size_MHz": 7.86, "highest_NQR_line_MHz": 3.93}}}, "ground_state": {"method": "r²SCAN", "program": "dft", "energy_above_hull_meV_per_atom": 35, "magnetic_order": "none"}, "notes_on_the_results": {"notes": ["By Löwdin's projections, Cu's d orbitals hold 9.79 electrons, and dxy + dx²−y² − (dxz + dyz)/2 − dz² is +0.02, with z along the axis of Vzz. These counts move charge from anions to cations, so they compare only between sites with like neighbours, and to about 0.03 electron. A positive imbalance makes Vzz more positive, but uneven p orbitals, which aren't counted, often outweigh it.", "The remaining notes are on the crystal's structure and ground state.", "The crystal lies 35 meV per atom above another structure of this formula, one from the Materials Project in space group Cmcm."]}, "run_times": {"this_property": ["r²SCAN single point with electric field gradients (12 atoms, 144 k-points): 16 s on 4 vCPUs (AMD EPYC).", "r²SCAN single point (12 atoms, 144 k-points): 30 s on 4 vCPUs (AMD EPYC).", "Together these used 3.1 vCPU-minutes."]}}